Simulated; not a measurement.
{"material": "amorphous Si₅₉Sr₃₃Ca₈ oxide", "nominal_atomic_percent": {"Ca": 3.09, "O": 61.39, "Si": 22.78, "Sr": 12.74}, "how_its_cells_were_made": "The learned potential PET-MAD-S 1.6 cooled 6 melts of about 101 atoms (starting temperature 3700 to 4200 K) at 82 to 92 K/ps, with its pressure corrected to DFT's, to 45% of their starting temperature, and then to 300 K in a few ps. VASP, in r²SCAN+rVV10 without spin, then relaxed each glass's atoms and volume at 0 K. Springs kept the hot anions from pairing. So fast a quench leaves more disorder than a real glass has, and the composition may really crystallise or unmix.", "cell": "Number 4 of 6. One cell's values scatter about the glass's.", "atoms_in_the_cell": {"Ca": 3, "O": 62, "Si": 23, "Sr": 13}, "structure": {"method": "A learned potential's quench, last relaxed in r²SCAN+rVV10 by our DFT code.", "cubic_cell_side_angstrom": 11.396, "positions_angstrom": {"Ca": [[7.85, 2.49, 10.48], [11.16, 8.8, 8.63], [3.57, 3.48, 4.08]], "O": [[4.61, 11.04, 5.55], [6.67, 11.18, 2.86], [10.88, 6.95, 1.11], [10.27, 7.13, 6.99], [3.25, 7.3, 5.51], [11.29, 10.1, 3.53], [9.59, 3.55, 9.75], [10.37, 6.12, 9.55], [0.94, 9.79, 10.3], [2.58, 6.88, 2.38], [6.12, 8.91, 1.38], [4.18, 6.43, 0.32], [8.46, 6.79, 2.22], [5.81, 2.79, 4.83], [5.86, 0.54, 11.18], [9.99, 5.08, 5.3], [8.07, 2.75, 1.48], [0.79, 4.24, 9.89], [9.62, 0.98, 6.81], [5.2, 3.68, 7.29], [5.05, 10.77, 8.92], [3.03, 1.79, 5.67], [5.65, 7.42, 6.52], [0.01, 2.49, 5.62], [7.37, 4.64, 6.12], [1.75, 8.2, 7.49], [8.08, 4.38, 3.59], [1.77, 10.47, 1.32], [9.71, 9.48, 5.53], [4.88, 5.22, 5.21], [0.67, 1.42, 7.99], [10.01, 2.64, 3.39], [7.8, 0.91, 8.86], [4.02, 2.64, 0.47], [7.8, 7.01, 8.92], [3.36, 4.24, 9.82], [1.21, 3.67, 3.51], [7.47, 10.97, 6.62], [8.05, 6.76, 4.78], [2.16, 6.58, 10.14], [2.44, 10.78, 4.25], [7.91, 9.07, 3.43], [5.95, 3.82, 10.34], [9.5, 8.39, 10.39], [4.28, 4.78, 2.35], [0.66, 1.16, 3.39], [4.33, 1.86, 9.38], [8.46, 10.22, 1.11], [4.51, 7.59, 9.32], [0.93, 8.32, 4.98], [11.03, 4.53, 7.64], [0.37, 11.35, 5.75], [10.25, 7.74, 3.69], [3.21, 8.8, 11.32], [8.49, 6.05, 11.29], [2.1, 4.83, 0.74], [3.82, 1.28, 3.27], [9.93, 4.67, 1.77], [5.25, 7.46, 3.79], [1.02, 5.95, 5.96], [3.17, 11.38, 10.76], [9.24, 10.13, 8.38]], "Si": [[2.06, 5.0, 10.51], [11.23, 1.22, 6.68], [3.27, 5.7, 1.55], [4.65, 0.37, 10.12], [4.85, 6.89, 5.22], [3.53, 7.42, 10.53], [0.14, 2.61, 4.02], [9.54, 6.13, 1.14], [0.89, 11.19, 4.23], [4.5, 3.16, 10.44], [10.87, 8.93, 4.63], [8.99, 3.54, 2.49], [10.87, 5.74, 6.56], [1.75, 7.45, 6.1], [5.83, 4.01, 5.85], [10.68, 4.54, 9.25], [2.21, 10.11, 11.2], [8.63, 7.66, 3.56], [7.21, 9.89, 2.07], [9.01, 6.93, 9.96], [8.58, 0.05, 7.73], [8.39, 5.16, 4.98], [3.58, 0.57, 4.74]], "Sr": [[5.85, 5.68, 8.63], [4.08, 9.18, 7.4], [8.02, 8.38, 6.87], [2.2, 1.51, 1.38], [3.8, 9.09, 2.63], [5.67, 1.15, 7.16], [2.37, 2.94, 7.72], [8.46, 11.4, 4.53], [10.76, 9.38, 0.85], [7.4, 10.01, 10.3], [0.55, 5.98, 3.12], [6.15, 6.4, 1.78], [5.84, 1.82, 2.0]]}}, "density": {"method": "The volume that VASP's r²SCAN+rVV10 gave after the learned potential's quench.", "known_error": "It was 4% from the measured density (root mean square) in 45 oxide glasses and dense films.", "g_per_cm3": 3.25}, "thermal_conductivity": {"method": "Calculated by the harmonic theory of Allen and Feldman, in r²SCAN+rVV10 without spin, by our plane-wave PAW DFT code. That relaxed the cell's atoms again at its volume, to 0.003 eV/Å, and found its force constants by perturbation theory, at 500 eV and Γ. They were interpolated to 4×4×4 wavevectors, with the long-ranged forces of the Born charges. A mode's diffusivity sums its couplings to the others by the heat flux, and we gave that sum's delta function a Gaussian's standard deviation of 1.2 meV, which is four spacings of the lower half of the modes. The modes have Bose–Einstein statistics, and the structure is frozen at every temperature. Anharmonicity, the long free paths of sound waves, any electrons' heat and a film's interfaces are left out.", "known_error": "It usually reads low, and it failed its check on films. For about 55 bulk oxide glasses at room temperature, it gave a median 0.8 of the measured value, and 0.65 to 1.1 for eight in ten. About a quarter of those were measured as diffusivities, which we multiplied by our own heat capacities. For 19 oxide and nitride films the median was 0.8 too, but that range was 0.5 to 1.6, and it predicted the changes between one laboratory's films no better than assuming none. In–Zn and In–Ga–Zn oxides read 0.45 to 0.75, and no oxide of Hf or Zr could be checked. Other temperatures are nearly unchecked, and the cold values can be much lower still, as Si₃N₄'s was at 100 K.", "at_300_k_w_per_m_k": 0.62, "along_x_y_and_z_at_300_k_w_per_m_k": [0.675, 0.623, 0.561], "by_temperature_w_per_m_k": {"100 K": 0.37, "150 K": 0.472, "200 K": 0.538, "250 K": 0.585, "300 K": 0.62, "400 K": 0.668, "500 K": 0.699, "600 K": 0.719}}, "dielectric_response": {"method": "Perturbation theory in r²SCAN+rVV10 by our DFT code, on a shifted 2×2×2 mesh, with the ions' part from the harmonic modes at Γ. One soft mode can dominate that part in a cell.", "known_error": "These weren't themselves checked against measurements. In 356 oxide cells both constants were a median 2% above those of a method in VASP, whose static constant erred by about 25% against measured oxides. That one was 1.6 to 1.8 times too high for five of nine films with much La or Zr, and only 0.4 to 0.6 of the four highest measured constants, those of Nb₂O₅, SrTa₂O₆, LaLuO₃ and a bismuth borate.", "electronic_dielectric_constant": 2.59, "static_dielectric_constant": 7.85, "mean_born_charges_e": {"Ca": 2.38, "O": -1.75, "Si": 3.04, "Sr": 2.42}}, "run_times": ["r²SCAN+rVV10 relaxation, perturbation theory with a field and Allen–Feldman sums in our DFT code (101 atoms): 570 s on 16 vCPUs (AMD EPYC)."]}